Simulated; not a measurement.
{"title": "Au dissolved in NbSi₂", "series": ["Au in silicides, between the sites", "Au in silicides, on a metal's site", "Au in silicides, on a non-metal's site", "Guests in NbSi₂, between the sites", "Guests in NbSi₂, on the Nb site", "Guests in NbSi₂, on the Si site"], "method": "Plane-wave PAW DFT in our DFT code, in a neutral periodic cell of the ideal crystal, of fixed size, at 0 K, with no zero-point energy or spin–orbit coupling. The learned potential PET-OMat-S 1.0 proposed starting structures, and gives none of the values. r²SCAN relaxed them with quicker settings: a 2×2×2 k-mesh, a smearing of 0.2 eV, coarser grids, larger cores for a host's late metals, and plane waves that fade out around 390 eV. r²SCAN's energies are single points at those structures, on a 5×5×5 mesh (interpolated from a coarser one) with that cutoff at 450 eV and a search for lower electronic and magnetic states, and are extrapolated from a smearing of 0.1 eV to none. PBEsol, RPBE and optB86b-vdW gave single points on the coarse mesh, with spin only where r²SCAN has moments and with those structures stretched to each one's own lattice, and take r²SCAN's correction for the mesh.", "definitions": "A solution energy is that of putting one guest atom in the crystal, and is positive where that costs energy. The guest comes from face-centred cubic Au. A removed host atom goes to a reservoir at either of two limits. Each is where the host meets that pure element (body-centred cubic Nb; diamond-cubic Si) or, if that comes first, where the other element's vacancies cost nothing. Each method has its own limits, which are named as in r²SCAN. These are outer bounds, which ignore antisites, the host's other compounds and any that the guest would form. A relaxation volume is by how much the defect would swell the crystal at a fixed shape (which the bulk modulus also assumes), from the cell's pressure. The strain energy is roughly what that swelling would take off the solution energy, and hasn't been taken off. A route's highest saddle includes the making of any vacancy, and so is its activation energy in equilibrium, along its easiest direction. Routes and sites that aren't listed aren't compared, and may be lower.", "known_errors": "These solution energies haven't been checked against measurements. Interstitials' barriers in compounds haven't been checked against measurements. In compounds, activation energies were on average 51% off the measured ones, and 9 of 10 were too high. That misses our mark for the values. In tests, a final mesh 1.6 times as dense moved 9 solution energies by 0.03 eV on average (0.9% of their size, and 0.06 eV at most). Cells of twice the size moved 15 solution energies by 0.05 eV on average (1.4% of their size, and 0.19 eV at most). VASP in our DFT code's place moved 9 solution energies by 0.01 eV on average (0.3% of their size, and 0.03 eV at most).", "doubts": ["Some of these results are doubtful; see the notes after them."], "host": {"name": "NbSi₂", "structure": "CrSi₂ type", "space_group": "P6_222 (180)", "r²SCAN lattice constants, Å": [4.795, 4.795, 6.582], "r²SCAN bulk modulus, GPa": 185, "supercell": "162 sites, at least 13.16 Å from their images", "formation energy, eV per atom": {"r²SCAN": -0.54, "PBEsol": -0.66, "RPBE": -0.53, "optB86b-vdW": -0.53}, "r²SCAN mean Bader charges, e": {"Nb": 0.9, "Si": -0.45}, "r²SCAN chemical potentials, in eV from the pure elements'": {"Nb-rich": {"Nb": 0.0, "Si": -0.8}, "Si-rich": {"Nb": -1.61, "Si": 0.0}}}, "sites": {"on the Nb site": {"solution energy, eV": {"against pure Nb": {"r²SCAN": 3.82, "PBEsol": 3.36, "RPBE": 3.43, "optB86b-vdW": 3.4}, "Nb-rich": {"r²SCAN": 3.82, "PBEsol": 3.36, "RPBE": 3.43, "optB86b-vdW": 3.4}, "Si-rich": {"r²SCAN": 2.21, "PBEsol": 1.39, "RPBE": 1.85, "optB86b-vdW": 1.8}}, "agreement": "r²SCAN, PBEsol, RPBE and optB86b-vdW put its value against pure Nb from 3.36 to 3.82 eV, a spread of 12% of r²SCAN's value.", "in r²SCAN": {"guest's nearest atoms' distances, Å": {"Si": [2.67, 2.67, 2.67, 2.67, 2.84, 2.84, 2.84, 2.85, 2.99, 2.99], "Nb": [3.23, 3.23, 3.24, 3.24]}, "guest's Bader charge, e": -0.76, "guest's Bader volume, Å³": 19.7, "guest's moment, μB": 0.0, "relaxation volume, Å³": 1.9, "those distances in the perfect crystal, Å": {"Si": [2.61, 2.61, 2.61, 2.61, 2.74, 2.74, 2.74, 2.74, 2.84, 2.84], "Nb": [3.25, 3.25, 3.25, 3.25]}, "guest's distance from the site, Å": 0.0, "largest move of a host atom, Å": 0.15, "strain energy of the fixed cell, eV": 0.0, "atoms around the guest (x y z from it, Å)": "Si -1.25 -0.65 2.26; Si 1.26 0.65 2.26; Si -1.25 0.65 -2.27; Si 1.26 -0.65 -2.27; Si -2.48 1.39 0.03; Si 2.48 -1.39 0.03; Si -2.48 -1.40 -0.04; Si 2.48 1.40 -0.04; Si 0.00 -2.99 0.00; Si 0.00 2.99 0.00; Nb -1.19 2.06 2.18; Nb 1.20 -2.06 2.18; Nb -1.19 -2.06 -2.19; Nb 1.20 2.06 -2.19"}}, "on the Si site": {"solution energy, eV": {"against pure Si": {"r²SCAN": 1.75, "PBEsol": 1.75, "RPBE": 1.63, "optB86b-vdW": 1.58}, "Nb-rich": {"r²SCAN": 0.95, "PBEsol": 0.76, "RPBE": 0.84, "optB86b-vdW": 0.78}, "Si-rich": {"r²SCAN": 1.75, "PBEsol": 1.75, "RPBE": 1.63, "optB86b-vdW": 1.58}}, "agreement": "r²SCAN, PBEsol, RPBE and optB86b-vdW put its value against pure Si from 1.58 to 1.75 eV, a spread of 10% of r²SCAN's value.", "in r²SCAN": {"guest's nearest atoms' distances, Å": {"Si": [2.58, 2.58, 2.68, 2.75, 2.75, 3.18, 3.18, 3.28, 3.29], "Nb": [2.72, 2.72, 2.83, 2.83, 2.88]}, "guest's Bader charge, e": -1.05, "guest's Bader volume, Å³": 18.6, "guest's moment, μB": 0.0, "relaxation volume, Å³": 7.5, "those distances in the perfect crystal, Å": {"Si": [2.56, 2.56, 2.63, 2.84, 2.84, 3.16, 3.16], "Nb": [2.61, 2.61, 2.74, 2.74, 2.84]}, "guest's distance from the site, Å": 0.05, "largest move of a host atom, Å": 0.12, "strain energy of the fixed cell, eV": 0.01, "atoms around the guest (x y z from it, Å)": "Si -1.19 0.63 2.20; Si -0.05 -1.35 -2.20; Si -2.32 -1.34 0.00; Nb 0.00 1.44 -2.30; Nb 1.25 -0.72 2.31; Si 0.08 2.75 0.00; Si 2.42 -1.31 0.00; Nb -2.45 1.42 0.00; Nb 0.00 -2.83 0.00; Nb 2.49 1.44 0.00; Si -2.32 -0.03 -2.18; Si -1.18 -2.00 2.18; Si 2.45 -0.01 -2.19; Si 1.21 2.13 2.19"}}, "added, as an interstitial": {"solution energy, eV": {"r²SCAN": 4.02, "PBEsol": 4.07, "RPBE": 4.01, "optB86b-vdW": 3.95}, "agreement": "r²SCAN, PBEsol, RPBE and optB86b-vdW put it from 3.95 to 4.07 eV, a spread of 3% of r²SCAN's value.", "in r²SCAN": {"form": "The guest lies off the sites, 1.71 Å from the nearest.", "guest's nearest atoms' distances, Å": {"Si": [2.27, 2.27, 2.27, 2.27], "Nb": [2.75, 2.75, 2.75, 2.75]}, "guest's Bader charge, e": -2.46, "guest's Bader volume, Å³": 21.9, "guest's moment, μB": 0.0, "relaxation volume, Å³": 27.4, "atoms around the guest (x y z from it, Å)": "Si 1.36 -1.16 -1.40; Si -1.36 1.16 -1.40; Si -1.36 -1.16 1.40; Si 1.36 1.16 1.40; Nb 1.20 -2.19 1.15; Nb -1.20 2.19 1.15; Nb 1.21 2.19 -1.15; Nb -1.21 -2.19 -1.15", "strain energy of the fixed cell, eV": 0.18}}}, "compared": {"Nb-rich": {"lowest of these sites": {"r²SCAN": "Si site", "PBEsol": "Si site", "RPBE": "Si site", "optB86b-vdW": "Si site"}, "each route's highest saddle over the guest on its lowest site, eV": {"as an interstitial": {"r²SCAN": 4.25, "PBEsol": 4.36, "RPBE": 4.16, "optB86b-vdW": 4.21}, "by Nb vacancies": {"r²SCAN": 11.59, "PBEsol": 11.26, "RPBE": 10.69, "optB86b-vdW": 10.87}, "by Si vacancies": {"r²SCAN": 2.29, "PBEsol": 2.46, "RPBE": 2.12, "optB86b-vdW": 2.25}}, "lowest of these routes": {"r²SCAN": "by Si vacancies", "PBEsol": "by Si vacancies", "RPBE": "by Si vacancies", "optB86b-vdW": "by Si vacancies"}}, "Si-rich": {"lowest of these sites": {"r²SCAN": "Si site", "PBEsol": "Nb site", "RPBE": "Si site", "optB86b-vdW": "Si site"}, "each route's highest saddle over the guest on its lowest site, eV": {"as an interstitial": {"r²SCAN": 3.44, "PBEsol": 3.73, "RPBE": 3.37, "optB86b-vdW": 3.41}, "by Nb vacancies": {"r²SCAN": 7.58, "PBEsol": 6.68, "RPBE": 6.74, "optB86b-vdW": 6.87}, "by Si vacancies": {"r²SCAN": 3.09, "PBEsol": 3.81, "RPBE": 2.91, "optB86b-vdW": 3.05}}, "lowest of these routes": {"r²SCAN": "by Si vacancies", "PBEsol": "as an interstitial", "RPBE": "by Si vacancies", "optB86b-vdW": "by Si vacancies"}}}, "notes_on_the_results": {"doubts": ["The route by Nb vacancies has doubts, which its own record lists."]}, "run_times": ["r²SCAN relaxation of the perfect supercell, in our DFT code (162 atoms): 75 s on 16 vCPUs (AMD EPYC).", "r²SCAN single points at the full cutoff, on the fine mesh with a search for lower electronic states, and on the coarse mesh, in our DFT code, 8 runs (162 to 163 atoms): 35 to 59 s each on one H100.", "single points in PBEsol, RPBE, optB86b-vdW, in our DFT code, 4 runs (162 to 163 atoms): 11 to 30 s each on one H100.", "relaxations of a reference crystal or molecule in each functional, in our DFT code, 8 runs (1 to 9 atoms): 4 to 49 s each on 8 vCPUs (AMD EPYC, AMD EPYC 9755, Intel Xeon).", "a search for single sites' forms with the learned potential PET-OMat-S 1.0, which only proposes structures, 2 runs (162 atoms): 60 to 109 s each on 4 vCPUs (AMD EPYC).", "r²SCAN relaxations of one site, in our DFT code, 2 runs (162 atoms): 139 to 154 s each on 8 vCPUs (AMD EPYC).", "a search for forms and paths with the learned potential PET-OMat-S 1.0, which only proposes structures (163 atoms): 907 s on 8 vCPUs (Intel Xeon).", "a stretch of the search for the lowest path, which is many r²SCAN relaxations and elastic bands, in our DFT code (163 atoms): 645 s on one H100."]}